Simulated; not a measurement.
{"formula": "HfPd", "space_group": "Pm-3m", "property": "Raman spectrum", "method": {"name": "harmonic modes at Γ, from force constants by perturbation theory in r²SCAN", "program": "The DFT code, with our own scripts for the modes and their symmetries", "known_error": "In our tests on 8 metals, half of 23 measured Raman lines were met within 2.1%, but three were 13 to 15% off."}, "notes": ["The k-points can move a metal's low modes far: in our tests a denser mesh raised one by half in one metal, and made a large imaginary one real in another.", "The values leave out spin–orbit coupling."], "caution": "Some of these results are doubtful; see the notes after them.", "values": {"lines_allowed_by_symmetry": 0, "strongest_line_cm-1": null, "strongest_line_percent_of_area": null, "strongest_line_efficiency_1e-9_per_cm_per_sr": 0, "total_efficiency_1e-9_per_cm_per_sr": 0, "lines": [], "optical_modes_by_where_symmetry_allows_them": {"infrared": "T1u"}}, "structure": {"cell": {"a": 3.309}, "sites": [["Hf", "1a", 0, 0, 0], ["Pd", "1b", 0.5, 0.5, 0.5]], "relaxed_in": "r²SCAN", "starting_structure": "a calculated one from the Open Quantum Materials Database"}, "ground_state": {"method": "r²SCAN", "program": "dft", "energy_above_hull_meV_per_atom": 87, "magnetic_order": "none"}, "notes_on_the_results": {"notes": ["There is no first-order Raman line. Weaker scattering by pairs of phonons isn't calculated.", "Its harmonic spectrum, by frozen waves, has a mode of 46i cm⁻¹ at M, so the crystal may distort at 0 K, and all of this is for the undistorted structure.", "The remaining notes are on the crystal's structure and ground state.", "The crystal lies 87 meV per atom above another structure of this formula, one built by analogy in space group Cmcm."]}, "run_times": {"this_property": ["r²SCAN DFPT Γ-point phonons with their ground state (2 atoms, 5,488 k-points): 36 s on 16 vCPUs (AMD EPYC)."]}}